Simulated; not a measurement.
{"formula": "UV2O8", "space_group": "Pnma", "property": "relaxed structure and formation energy", "method": {"name": "r²SCAN", "program": "dft", "known_error": "On compounds of Pa to Cm in our tests, with or without rVV10, it missed over 50 measured formation enthalpies by 0.07 to 0.08 eV per atom and 147 volumes by 2.2% on average. Its competing phases and elements may have used any of our builds. Put on one zero, their energies agreed within 0.13 meV per atom in nine of ten, but about one magnetic run in fifty ended in another state."}, "notes": ["The values with spin–orbit coupling rest on a further run, with no atom moved. All the others leave it out. With Pa to Cm we haven't tested the coupling's effect on the formation energy against measurement, and it can differ much between functionals and between programs.", "The hull is built from a list of measured and predicted phases of these elements, in the same method. Most of those were relaxed by a learned potential and then loosely by DFT, which in a few left the potential's cell as it was.", "In our tests the cohesive energies of 22 transition metals missed by 0.4 eV per atom on average, and a compound carries its elements' errors in proportion.", "In our tests the cohesive energies of Th to Cm missed by up to 1 eV per atom.", "A label such as O1 counts that element's sites, in the structure's order.", "The formation energy is relative to α-U, bcc V and O₂ molecules.", "The relaxed crystal is itself among the listed phases, one from the Materials Project.", "Uranium has no stable isotope, so this crystal is radioactive.", "Where empty 5f levels set the gap, that in r²SCAN can be far narrower than a hybrid functional's, and we haven't tested it against measurement.", "With spin–orbit coupling a gap in r²SCAN is usually too narrow, so it needn't be nearer the real one than the gap without."], "caution": "Some of these results are doubtful; see the notes after them.", "structure": {"cell": {"a": 5.759, "b": 11.948, "c": 10.718}, "sites": [["U", "4c", 0.0664, 0.25, 0.1018], ["V", "8d", 0.17, 0.5717, 0.1683], ["O", "4c", 0.2993, 0.25, 0.9953], ["O", "4c", 0.3308, 0.25, 0.2849], ["O", "8d", 0.065, 0.1144, 0.7376], ["O", "8d", 0.1419, 0.6309, 0.0293], ["O", "8d", 0.1661, 0.0659, 0.1556]], "relaxed_in": "r²SCAN", "before_relaxation": {"source": "a calculated one from the Materials Project", "space_group": "Pnma", "cell": {"a": 5.752, "b": 11.981, "c": 10.553}, "sites": [["U", "4c", 0.0729, 0.25, 0.1004], ["V", "8d", 0.184, 0.5709, 0.166], ["O", "4c", 0.2975, 0.25, 0.9841], ["O", "4c", 0.3448, 0.25, 0.2778], ["O", "8d", 0.0479, 0.1127, 0.7349], ["O", "8d", 0.1499, 0.6319, 0.0248], ["O", "8d", 0.1791, 0.0672, 0.1507]]}}, "values": {"formation_energy_eV_per_atom": -2.782, "energy_above_hull_meV_per_atom": 0, "cohesive_energy_eV_per_atom": 6.19, "band_gap_eV": 2.55, "gap_is_direct": true, "least_direct_gap_eV": 2.55, "density_g_per_cm3": 4.21, "volume_Å3_per_atom": 16.76, "magnetic_order": "none", "formation_energy_with_spin_orbit_eV_per_atom": -2.792, "band_gap_with_spin_orbit_eV": 2.3, "least_direct_gap_with_spin_orbit_eV": 2.33, "dimensions_of_bonding": 3, "is_polar": false, "nearest_neighbours_Å": {"V–O": 1.65, "U–O": 1.76}, "neighbours": {"U": "7 O (2 at 1.76 to 1.82 and 5 at 2.33 to 2.48 Å, the nearest two 179° apart) [distorted UO₇ pentagonal bipyramid]", "V": "4 O at 1.65 to 1.77 Å [VO₄ tetrahedron]", "O1": "1 U at 1.76 Å", "O2": "2 U at 1.82 and 2.48 Å (170° apart)", "O3": "2 V at 1.76 and 1.77 Å (145° apart)", "O4 and O5": "1 V at 1.65 to 1.66 Å and 1 U at 2.33 to 2.35 Å"}, "shortest_distances_of_other_pairs_Å": {"V–V": 3.37, "U–V": 3.84}, "lowest_mixture_of_other_formulas": [{"formula": "U2V2O11", "space_group": "P2_1/c", "share_of_atoms": 0.682, "formation_energy_eV_per_atom": -2.892, "structure_is_from": "the Materials Project"}, {"formula": "V2O5", "space_group": "P4/n", "share_of_atoms": 0.318, "formation_energy_eV_per_atom": -2.478, "structure_is_from": "our own calculations"}], "energy_above_that_mixture_meV_per_atom": -22}, "measured": ["Measured: density 4.43 g/cm³ (orthorhombic, experimental density).", "Measured: volume 15.90 Å³/atom (diffraction)."], "notes_on_the_results": {"notes": ["DFT reaches this structure both by itself and after a learned potential has taken the relaxation's first steps. No distortion of lower symmetry was looked for, except any that an order of spins or orbitals brings, so the crystal may be unstable against one.", "Through its 7 O, U shares corners with 2 U and 4 V. Through its 4 O, V shares corners with 2 U and 2 V (V–O–V 145°).", "The V₂O₅ in the mixture lies 12 meV per atom below a measured form, which is in space group Pmmn (COD 2020756).", "Learned potentials relaxed some other structures of this formula and put them higher, and DFT didn't calculate them, so one may still be lower.", "No moments survive from a start with parallel spins.", "The band gap is direct, at a point near k = (0.22, 0, 0). Here k is in the reciprocal axes of the conventional cell.", "Its band edges weren't searched for again with spin–orbit coupling, so its gap with that may be too wide."]}, "run_times": {"relaxation_and_ground_state": ["The learned potential PET-OMat, first guess at the structure, which DFT may not use (44 atoms): 15 s on 4 vCPUs (AMD EPYC).", "r²SCAN single point, 3 runs (44 atoms): from 16 s (60 k-points) to 23 s (16 k-points, spin-polarised) on 16 vCPUs (AMD EPYC), summing to 59 s.", "r²SCAN single point (44 atoms, 8 k-points): 23 s on 4 vCPUs (AMD EPYC).", "r²SCAN relaxation, 2 runs (44 atoms): 81 s (8 k-points, 7 steps) and 2.6 min (16 k-points, 11 steps) on 16 vCPUs (AMD EPYC).", "r²SCAN single point with band energies, 2 runs (44 atoms, 16 k-points): 19 s (bands at 15 k-points) and 24 s (bands at 37 k-points) on 16 vCPUs (AMD EPYC).", "r²SCAN+SOC single point with band energies (44 atoms, 8 k-points, bands at 13 k-points): 39 s on 16 vCPUs (AMD EPYC).", "Together these used 1.7 vCPU-hours."]}}